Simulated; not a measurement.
{"formula": "Sr2Au4Zn3Ge", "space_group": "P-4m2", "property": "optical response and colour of a metal", "method": {"name": "r²SCAN", "program": "dft", "known_error": "In our tests on 21 metals, its reflectance near 633 nm missed the measured one by 4 percentage points in the median, but by 19 to 28 in copper, TiN and AuAl₂, and in an earlier test by 38 in VN."}, "notes": ["The spectrum is that of independent particles, without local fields or spin–orbit coupling. The free electrons' damping isn't calculated, but taken as 0.1 eV. The transitions between bands are smeared by 0.1 eV, and their lifetimes, which would smooth peaks and dips, are left out.", "A reflectance is a flat surface's at normal incidence, and the colour is that of its mirror reflection in daylight. They and ε are means over polarisations. The film is free-standing and has that mean ε, and the sunlight is AM1.5G. The sphere is far smaller than the wavelength, and a value for a range is a mean over photon energy.", "r²SCAN puts the filled d bands of Au too high, so any transitions from them begin too low, in a true metal by some tenths of an eV.", "The lowest plasmon is taken as the first energy at which ε₁ rises through zero with an ε₂ under 2, or under 5 if that zero is sharp. The strongest peak of energy loss can lie far higher. Over 8 eV ε₁ often grazes zero, so the plasmon can be many eV wide, and another zero could have counted. Its energy hasn't been tested against measurement."], "structure": {"cell": {"a": 4.573, "c": 10.165}, "sites": [["Sr", "2g", 0, 0.5, 0.2493], ["Au", "1a", 0, 0, 0], ["Au", "1b", 0.5, 0.5, 0], ["Au", "2g", 0, 0.5, 0.6259], ["Zn", "1c", 0.5, 0.5, 0.5], ["Zn", "2g", 0, 0.5, 0.877], ["Ge", "1d", 0, 0, 0.5]], "relaxed_in": "r²SCAN", "starting_structure": "a calculated one from the Alexandria database"}, "values": {"unscreened_plasma_energy_of_free_electrons_eV": 4.26, "least_unscreened_plasma_energy_over_polarisations_eV": 2.79, "polarisation_of_plasmon_and_onset": "across c", "lowest_plasmon_eV": 8.95, "interband_onset_eV": null, "reflectance_percent": {"450 nm": 71, "550 nm": 71, "633 nm": 73, "650 nm": 72}, "permittivity_at_633_nm": {"ε1": -17, "ε2": 20}, "interband_ε2": {"0.5 eV": 89, "0.75 eV": 64, "1 eV": 44, "1.25 eV": 37, "1.5 eV": 35, "2 eV": 18, "3 eV": 4.9, "5 eV": 4.9}, "plasmonic_quality_−ε1/ε2_at_633_nm": 0.87, "colour_CIELAB": {"L*": 88, "a*": 0, "b*": 1, "C*": 1}, "sunlight_absorbed_by_an_opaque_piece_percent": 29, "daylight_through_a_10_nm_film_percent": 25, "width_of_hyperbolic_range_eV": 0.0, "absorption_of_a_small_sphere_in_water_um2_per_um3": {"400 to 700 nm": 19, "700 to 1350 nm": 3.6}, "mean_interband_ε2_from_800_to_2500_nm": 50}, "ground_state": {"method": "r²SCAN", "program": "dft", "energy_above_hull_meV_per_atom": 34, "magnetic_order": "none"}, "notes_on_the_results": {"notes": ["The free electrons' plasma energy is 4.26 eV (4.8 across c and 2.8 along c). The plasmon is given for light polarised across c, where the crystal conducts best. That polarisation's ε₁ first rises through zero at 4.27 eV, but with an ε₂ of 3.2 that is too damped to count as a plasmon. With such a loss a zero counts only if its width is under a fifth of its energy, and this one's width is 2.36 eV. The lowest zero that is sharp, or has little loss, is the plasmon at 8.95 eV. By axis, the lowest plasmons are: none under 8 eV (a zero at 4.27 eV is too damped) across c and 3.94 eV (a zero at 0.26 eV is too damped) along c.", "Up to 8 eV, the mean ε₂ of the transitions between bands has a local peak of 5.2 at 5.4 eV. For light polarised across c, the ε₂ of the transitions between bands is already over 1 at 0.3 eV, the lowest energy that is looked at, so no onset is given. A clear window, in which it stays under 1 just above the plasmon, is looked for only where the plasmon lies under 5 eV.", "At 633 nm, depending on the polarisation, it reflects 74% across c and 70% along c, a contrast of 4 points.", "Between 0.5 and 5 eV, a small sphere of it in water absorbs with its most prominent peak at 3.72 eV, where its cross-section for each volume is 121 μm² per μm³ and ε is −3.3 + 3.0i for the polarisation that absorbs most. The sphere's plasmon needs ε₁ near −3.5 and a small ε₂.", "From 5.38 eV to 6.08 eV, ε₁ is negative for one polarisation and positive for another, and that is the widest of several such stretches. But to count as hyperbolic it has to be larger in size than ε₂ in both, and no such range is 0.05 eV wide. Within that stretch it comes nearest at 5.52 eV, where ε is −0.32 + 4.8i across c and 0.37 + 5.5i along c."]}, "run_times": {"this_property": ["r²SCAN single point with independent-particle optics (10 atoms, 294 k-points, 147-point k-mesh for the optics, 147 bands, k·p interpolation between the k-points): 1.8 min on 4 vCPUs (AMD EPYC)."]}}